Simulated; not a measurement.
{"formula": "Pd3Cu", "space_group": "I4/mmm", "property": "magnetic ground state among collinear orders", "method": {"name": "r²SCAN", "program": "dft", "known_error": "On metals with no moment on V to Ni or in an f shell in our tests, it told rightly whether a magnet has a net moment or is an antiferromagnet in 4 of 7, gave moments to 7 of 18 that have no magnetic order, and made weak magnets' moments several times too large. Its competing phases and elements may have used any of our builds. Put on one zero, their energies agreed within 0.13 meV per atom in nine of ten, but about one magnetic run in fifty ended in another state."}, "notes": ["The moments are spins alone, and a site's is that within a sphere whose radius is about 0.4 of its atom's shortest bond.", "A label such as Pd1 counts that element's sites, in the structure's order."], "caution": "Some of these results are doubtful; see the notes after them.", "structure": {"cell": {"a": 3.825, "c": 7.746}, "sites": [["Pd", "2a", 0, 0, 0], ["Pd", "4d", 0, 0.5, 0.25], ["Cu", "2b", 0, 0, 0.5]], "relaxed_in": "r²SCAN", "starting_structure": "a calculated one from the Materials Project"}, "values": {"magnetic_order": "ferromagnetic", "kind_of_order_is_decided_in_this_method": false, "net_moment_μB_per_formula_unit": 0.66, "magnetisation_T": 0.13, "site_moments_μB": {"Pd1": 0.23, "Pd2": 0.22}, "spin_polarisation_at_fermi_level_percent": -50, "list_of_orders": [{"order": "parallel spins", "energy_meV_per_magnetic_atom": 0}, {"order": "no moments", "energy_meV_per_magnetic_atom": 3.1}]}, "ground_state": {"method": "r²SCAN", "program": "dft", "energy_above_hull_meV_per_atom": 6}, "notes_on_the_results": {"notes": ["By their coarse meshes of k-points, the list's energies can be several meV off.", "The polarisation is averaged over about 0.1 eV, and is negative since it favours the minority spin.", "Another structure of this formula, one built by analogy with a form of Pd₃Au, in space group Pm-3m, lies 6 meV per atom below the crystal.", "The magnetic order is undecided, since the lowest states are too close to rank with confidence. One of them has no moments, and the values are for another. DFT often gives a metal weak moments that the real one lacks, so this one's may not be real.", "This is the lowest state found from seven collinear starts. The list's distances and energies, per Pd, are from rougher runs with fewer k-points, on the structure relaxed from parallel spins. With the two compared states relaxed and with the full k-points, the best other state lies 3.0 meV per Pd higher."]}}